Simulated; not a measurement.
{"series": "A surface atom hands back one end group and leaves with two (the surface: Si₀.₅Ge₀.₅(100)-(2×1), with one X on each dimer atom; the site: atom 54, (*Si)GeX₃; the atom's end groups: X₃; the atom's bonds to the solid: 1; the earlier steps: 2 × X₂; the group that moves: X)", "what_changes": "the halogen X", "about": "These values are gathered from the members' own records, and the series may have further members that aren't given here. A pair of members is compared in the methods that have both. The methods disagree on it if two put it in opposite orders, each by more than any stated margin, and it's otherwise too close to tell if one is within that margin. Signs are counted likewise. A percentage is null where the mean size is within the margin. Agreement between methods doesn't show that they're right.", "quantities": [{"quantity": "the reaction energy, in eV", "methods_and_checks": [{"for": ["F"], "about": "Plane-wave PAW DFT on slabs in VASP 6.6.1, with no zero-point terms. A learned potential proposed the structures, r²SCAN+rVV10 converged them, and any other method is a single point on those. Against seven measured activation energies of eliminations from silanes, halodisilanes and germanes in the gas, r²SCAN+rVV10 with zero-point terms was off by 0.18 eV on average (8%), and missed our mark on the changes between like reactions (0.28 eV off, or about 100% of their mean size). On those molecules ωB97M-V (7%) and CCSD(T) (5%) met our marks. Taking SiF₂, SiCl₂, GeCl₂ or GeBr₂ out of a whole dimer on a perfect (100) terrace needed about twice the energy that their measured desorption temperatures imply (2.1 eV or 93% more, for an assumed prefactor of 10¹⁴ per second), which missed our mark, so a real face probably loses them by another route. These checks, and any counts of repeated searches, are from calculations in our DFT code, another code. The quickest 26 of 28 steps that were searched afresh in both codes had the same sort of outcome, though in one a search found only a part of the path. Their r²SCAN+rVV10 barriers and other energies differed by a mean 0.018 eV (under 2%), and by at most 0.05 eV but for two reaction energies (0.13 and 0.28 eV), whose searches probably found different products. The other 2 weren't compared. RPBE has no dispersion term, so can put a state that dispersion binds, as it does a large adsorbed molecule, far too high. The methods' agreement is therefore also counted without it."}, {"for": ["Cl"], "about": "Plane-wave PAW DFT on slabs in VASP 6.6.1, with no zero-point terms. A learned potential proposed the structures, r²SCAN+rVV10 converged them, and any other method is a single point on those. Against seven measured activation energies of eliminations from silanes, halodisilanes and germanes in the gas, r²SCAN+rVV10 with zero-point terms was off by 0.18 eV on average (8%), and missed our mark on the changes between like reactions (0.28 eV off, or about 100% of their mean size). On those molecules ωB97M-V (7%) and CCSD(T) (5%) met our marks. Taking SiF₂, SiCl₂, GeCl₂ or GeBr₂ out of a whole dimer on a perfect (100) terrace needed about twice the energy that their measured desorption temperatures imply (2.1 eV or 93% more, for an assumed prefactor of 10¹⁴ per second), which missed our mark, so a real face probably loses them by another route. These checks, and any counts of repeated searches, are from calculations in our DFT code, another code. The quickest 26 of 28 steps that were searched afresh in both codes had the same sort of outcome, though in one a search found only a part of the path. Their r²SCAN+rVV10 barriers and other energies differed by a mean 0.018 eV (under 2%), and by at most 0.05 eV but for two reaction energies (0.13 and 0.28 eV), whose searches probably found different products. The other 2 weren't compared. RPBE has no dispersion term, so can put a state that dispersion binds, as it does a large adsorbed molecule, far too high. The methods' agreement is therefore also counted without it. A value “on a cluster” is a hybrid's on the slab, corrected to the named method on a cluster that is cut from it, and so isn't independent of that hybrid's."}], "members": [{"member": "F", "note": "Its own record lists a doubt. Earlier steps left its group in a pit, and the value includes the relief of any strain there.", "r²SCAN+rVV10": 0.74, "HSE06-D3(BJ)": 0.62, "rev-vdW-DF2": 0.25, "RPBE": -0.67}, {"member": "Cl", "note": "Its own record lists a doubt. Earlier steps left its group in a pit, and the value includes the relief of any strain there. Its layer is crowded, and the value includes that strain or its relief.", "r²SCAN+rVV10": -0.42, "HSE06-D3(BJ)": -0.33, "rev-vdW-DF2": -0.66, "RPBE": -2.17, "ωB97M-V on a cluster": -0.54}], "agreement": {"margin": 0.03, "all methods but RPBE and ωB97M-V on a cluster": {"on_each_member's_sign": {"agree": 2, "disagree": 0}, "on_each_pair's_order": {"agree": 1, "disagree": 0}}, "all methods": {"on_each_member's_sign": {"agree": 1, "disagree": 1}, "on_each_pair's_order": {"agree": 1, "disagree": 0}}, "HSE06-D3(BJ) against r²SCAN+rVV10": {"on_each_member's_sign": {"agree": 2, "disagree": 0}, "on_each_pair's_order": {"agree": 1, "disagree": 0}, "mean_difference": -0.015, "mean_absolute_difference_as_percent_of_the_mean_size": 18.1, "mean_absolute_difference_in_changes_between_members_as_percent_of_their_mean_size": 18.1}, "rev-vdW-DF2 against r²SCAN+rVV10": {"on_each_member's_sign": {"agree": 2, "disagree": 0}, "on_each_pair's_order": {"agree": 1, "disagree": 0}, "mean_difference": -0.365, "mean_absolute_difference_as_percent_of_the_mean_size": 62.9, "mean_absolute_difference_in_changes_between_members_as_percent_of_their_mean_size": 21.6}, "RPBE against r²SCAN+rVV10": {"on_each_member's_sign": {"agree": 1, "disagree": 1}, "on_each_pair's_order": {"agree": 1, "disagree": 0}, "mean_difference": -1.58, "mean_absolute_difference_as_percent_of_the_mean_size": 272.4, "mean_absolute_difference_in_changes_between_members_as_percent_of_their_mean_size": 29.3}}}]}